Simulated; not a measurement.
{"formula": "ThPaV2O8", "space_group": "I-4", "property": "effective masses", "method": {"name": "r²SCAN+U without spin–orbit coupling or phonons, as the bare bands' conductivity masses, averaged over each edge's carriers at 300 K", "program": "The DFT code and BoltzTraP2 26.3.1"}, "notes": ["A carrier's mass is the harmonic mean over directions.", "The distance to the next band is the least at one k-point, among the states within 0.1 eV of the edge.", "A density-of-states mass is that of one band with both spins which would hold as many carriers.", "The moments are held in their order, which a real crystal may have lost at 300 K. Another order, even of nearly the same energy, can halve or double a heavy mass.", "These masses can depend strongly on the U, and with the same U two codes differed by a quarter in one of our tests. Real carriers in such a crystal may hop as small polarons, which are left out.", "In reality an actinide's 5f bands are much changed by spin–orbit coupling and by correlation, which are left out, so the figures for any edge that is made of them are only a rough guide.", "Coordinates of k are in the reciprocal axes of the conventional cell.", "The remaining notes are on the crystal's structure and ground state.", "Few compounds of Pa have been made, so a missing competing phase is likelier than usual.", "In our tests on oxides, the gap in r²SCAN with a U missed measured ones by 0.5 eV on average, and was about as often too wide as too narrow.", "r²SCAN+U can choose the wrong magnetic order, or give one to a crystal that really has none."], "caution": "Some of these results are doubtful; see the notes after them.", "structure": {"cell": {"a": 5.19, "c": 11.202}, "sites": [["Th", "2a", 0, 0, 0], ["Pa", "2c", 0, 0.5, 0.25], ["V", "2b", 0, 0, 0.5], ["V", "2d", 0, 0.5, 0.75], ["O", "8g", 0.1641, 0.2502, 0.417], ["O", "8g", 0.1821, 0.7737, 0.829]], "relaxed_in": "r²SCAN+U (U = 1 eV on V)", "starting_structure": "a calculated one from the Alexandria database"}, "values": {"electron_mass_mₑ": 6.3, "electron_masses_by_direction_mₑ": {"in the ab plane": 7.5, "along c": 4.8}, "electron_density_of_states_mass_mₑ": 2.9, "effective_density_of_conduction_states_at_300_K_per_cm3": 1.3e+20, "conduction_bottom_at": "Γ", "distance_to_the_next_conduction_band_of_its_spin_eV": 0.56, "distance_to_the_conduction_bottom_of_the_other_spin_eV": 0.7, "hole_mass_mₑ": 12, "hole_masses_by_direction_mₑ": {"in the ab plane": 11, "along c": 20}, "hole_density_of_states_mass_mₑ": 13, "effective_density_of_valence_states_at_300_K_per_cm3": 1.2e+21, "valence_top_at": "near k = (0.31, 0.31, 0)", "distance_to_the_next_valence_band_of_its_spin_eV": 0.11, "distance_to_the_valence_top_of_the_other_spin_eV": 2.01}, "ground_state": {"method": "r²SCAN+U", "program": "dft", "energy_above_hull_meV_per_atom": 72, "magnetic_order": "ferromagnetic"}, "notes_on_the_results": {"notes": ["HSE06 puts the valence top at zone-boundary point k = (0.5, 0.5, 0), so the holes' masses may differ from these.", "The gap of these bands, 0.75 eV, is well under HSE06's, 2.14, but HSE06 can overstate the gaps of such compounds, so either may be the nearer."], "on_the_method": {"known_error": "We have no test on magnets or on bands as narrow as its electrons' and holes', whose masses depend strongly on the functional and the U, and whose real carriers often hop as small polarons."}}, "run_times": {"this_property": ["r²SCAN+U single point with band energies, 5 runs (12 atoms, 256 k-points, spin-polarised): from 25 s (bands at 11 k-points) to 49 s (bands at 67 k-points) on 16 vCPUs, summing to 3.0 min.", "r²SCAN+U single point with band energies (12 atoms, 256 k-points, bands at 1 k-point, spin-polarised): 1.8 min on 4 vCPUs (Intel Xeon).", "BoltzTraP2, band interpolation and Boltzmann transport (12 atoms, 4 bands, 303 irreducible k-points): 12 s on 4 vCPUs (AMD EPYC).", "Together these used 56 vCPU-minutes."]}}